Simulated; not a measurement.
{"formula": "CeO2", "space_group": "Fm-3m", "property": "relaxed structure and ground state", "method": {"name": "PBEsol", "program": "dft", "in_general": "The crystal is relaxed with density functional theory in a plane-wave PAW code, using PBEsol, a GGA functional, with spin. DFT starts from a learned potential's guess (PET-MAD or PET-OMat) where that lies near the starting structure, and from the starting structure too where the guess goes far. A few collinear magnetic orders are tried wherever a moment survives, and the relaxation keeps the starting symmetry unless such an order lowers it. All this is at 0 K, for perfectly ordered crystals, without zero-point energy, spin–orbit coupling, a Hubbard U or long-range dispersion forces."}, "structure": {"cell": {"a": 5.398}, "sites": [["Ce", "4a", 0, 0, 0], ["O", "8c", 0.25, 0.25, 0.25]], "relaxed_in": "PBEsol", "starting_structure": "a measured one from the Crystallography Open Database", "before_relaxation": {"space_group": "Fm-3m", "cell": {"a": 5.41}, "sites": [["Ce", "4a", 0, 0, 0], ["O", "8c", 0.25, 0.25, 0.25]]}}, "values": {"volume_Å3_per_atom": 13.11, "density_g_per_cm3": 7.27, "formation_energy_eV_per_atom": -3.503, "band_gap_eV": 1.98, "least_direct_gap_eV": 2.08, "magnetic_order": "none"}, "measured": ["Measured at 295 K: a = 5.410 Å (Artini et al., Inorganic Chemistry, 2015; COD 4343161). The relaxed volume is 0.7% smaller."], "notes_on_the_results": {"notes": ["Relaxed CeO₂: space group Fm-3m, 3 atoms in the primitive cell, 13.11 Å³ per atom, 7.27 g/cm³", "Neighbours: Ce has 8 O at 2.34 Å [CeO₈ cube]. O has 4 Ce at 2.34 Å. The shortest Ce–Ce distance is 3.82 Å.", "Formation energy: −3.503 eV per atom, from fcc Ce (space group Fm-3m) and O₂ molecules.", "Magnetism: no moments survive from a start with parallel spins.", "Band gap (PBEsol): 1.98 eV, indirect, from a point near k = (0.53, 0.53, 0) to L. The least direct gap is 2.08 eV, at a point near k = (0.55, 0.55, 0). Here k is in the reciprocal axes of the conventional cell."]}, "run_times": {"this_calculation": ["PBEsol single point, 2 runs (3 atoms): 1 s (1,024 k-points) and 5 s (6×6×6 k-mesh, spin-polarised) on 4 vCPUs (Intel Xeon).", "PBEsol relaxation (3 atoms, 6×6×6 k-mesh, 5 steps): 6 s on 4 vCPUs (Intel Xeon).", "PBEsol single point with band energies, 2 runs (3 atoms, 6×6×6 k-mesh): 1 s (bands at 69 k-points) and 3 s (bands at 22 k-points) on 4 vCPUs (Intel Xeon).", "Together these used 64 vCPU-seconds."]}}